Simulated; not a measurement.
{"formula": "Bi", "space_group": "Cmce", "property": "surface energy and work function", "of": {"face": "(1 0 0)", "termination": "half a plane of Bi, with Bi at 2.32 Å beneath it as cut"}, "method": {"name": "r²SCAN+rVV10 on a slab", "program": "dft"}, "notes": ["The cut leaves half of one plane on each side, and a face that ends in a whole plane can have very different values.", "The cut breaks 36.6 Bi–Bi (3.28 to 3.54 Å) bonds per nm², for the two new faces together.", "The slab is bare and stoichiometric. A learned potential (PET-OMat) chose its cut and starting positions, from which r²SCAN+rVV10 relaxed it.", "The values leave out spin–orbit coupling."], "caution": "Some of these results are doubtful; see the notes after them.", "structure": {"cell": {"a": 11.598, "b": 6.644, "c": 6.58}, "sites": [["Bi", "8d", 0.1999, 0, 0], ["Bi", "8f", 0, 0.1873, 0.3422]], "relaxed_in": "r²SCAN+rVV10", "starting_structure": "a calculated one from the Materials Project", "slab": {"atoms": 24, "thickness_A": 17.4, "surface_cell": {"a": 6.64, "b": 6.58, "gamma": 90.0}}}, "values": {"surface_energy_J_per_m2": null, "work_function_eV": null}, "ground_state": {"method": "r²SCAN+rVV10", "program": "dft", "energy_above_hull_meV_per_atom": 123, "magnetic_order": "none"}, "notes_on_the_results": {"notes": ["More than 3.5 Å below the face, neighbouring atoms move 2.1 Å against each other as the slab relaxes, so it may no longer be a piece of this crystal. So its figures are unreliable, and none is given as a value.", "The remaining notes are on the crystal's structure and ground state.", "Started from a learned potential's guess instead, DFT relaxes the crystal into another form, with space group Fmmm and 33.08 Å³ per atom, which is 44 meV per atom lower.", "The crystal lies 123 meV per atom above another structure of this formula, a measured one (COD 9009658) in space group R-3m."], "on_the_method": {"known_error": "None applies, since it gives no value."}}, "run_times": {"this_property": ["The learned potential PET-OMat, first guess at the structure, which DFT may not use (8 atoms): 10 s on 4 vCPUs (AMD EPYC).", "The learned potential PET-OMat, screening and relaxations of candidate slabs, 3 runs (at most 112 atoms): from 45 s (1 face) to 6.1 min (12 faces) on 16 vCPUs (AMD EPYC), summing to 8.4 min.", "r²SCAN+rVV10 relaxation in a fixed cell, 6 runs (cell with vacuum): from 25 s (16 atoms, 36 k-points, 7 steps) to 3.9 min (32 atoms, 18 k-points, 17 steps) on 16 vCPUs, summing to 8.8 min.", "r²SCAN+rVV10 single point, 9 runs: from 17 s (8 atoms, 810 k-points) to 58 s (8 atoms, 1,035 k-points) on 16 vCPUs (Intel Xeon), summing to 6.5 min.", "Together these used 6.3 vCPU-hours.", "These runs were for 6 cuts of its faces together."]}}